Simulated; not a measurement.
{"formula": "AgGaAl2", "space_group": "C2/c", "property": "optical response and colour of a metal", "method": {"name": "r²SCAN", "program": "dft", "known_error": "In our tests on 21 metals, its reflectance near 633 nm missed the measured one by 4 percentage points in the median, but by 19 to 28 in copper, TiN and AuAl₂, and in an earlier test by 38 in VN."}, "notes": ["The spectrum is that of independent particles, without local fields or spin–orbit coupling. The free electrons' damping isn't calculated, but taken as 0.1 eV. The transitions between bands are smeared by 0.1 eV, and their lifetimes, which would smooth peaks and dips, are left out.", "A reflectance is a flat surface's at normal incidence, and the colour is that of its mirror reflection in daylight. They and ε are means over polarisations. The film is free-standing and has that mean ε, and the sunlight is AM1.5G. The sphere is far smaller than the wavelength, and a value for a range is a mean over photon energy. The dip is the lowest clear local minimum from 390 to 750 nm, and its place is only rough.", "r²SCAN puts the filled d bands of Ag too high, so any transitions from them begin too low, in a true metal by some tenths of an eV.", "The lowest plasmon is taken as the first energy at which ε₁ rises through zero with an ε₂ under 2, or under 5 if that zero is sharp. The strongest peak of energy loss can lie far higher. Over 8 eV ε₁ often grazes zero, so the plasmon can be many eV wide, and another zero could have counted. Its energy hasn't been tested against measurement."], "caution": "The crystal's structure or ground state is in some doubt; see the notes after the results.", "values": {"unscreened_plasma_energy_of_free_electrons_eV": 8.63, "least_unscreened_plasma_energy_over_polarisations_eV": 8.3, "polarisation_of_plasmon_and_onset": "none, as they are those of the mean ε", "lowest_plasmon_eV": 14.36, "interband_onset_eV": null, "reflectance_percent": {"450 nm": 79, "550 nm": 78, "633 nm": 79, "650 nm": 79}, "permittivity_at_633_nm": {"ε1": -27, "ε2": 28}, "dip_in_reflectance": {"wavelength_nm": 500, "reflectance_percent": 77}, "interband_ε2": {"0.5 eV": 119, "0.75 eV": 84, "1 eV": 58, "1.25 eV": 42, "1.5 eV": 35, "2 eV": 26, "3 eV": 12, "5 eV": 2.6}, "plasmonic_quality_−ε1/ε2_at_633_nm": 0.99, "colour_CIELAB": {"L*": 91, "a*": 1, "b*": -1, "C*": 1}, "sunlight_absorbed_by_an_opaque_piece_percent": 17, "daylight_through_a_10_nm_film_percent": 12, "width_of_hyperbolic_range_eV": 0.0, "absorption_of_a_small_sphere_in_water_um2_per_um3": {"400 to 700 nm": 6.6, "700 to 1350 nm": 1.6}, "mean_interband_ε2_from_800_to_2500_nm": 63}, "structure": {"cell": {"a": 9.401, "b": 5.868, "c": 5.143, "beta": 110.56}, "sites": [["Ag", "4e", 0, 0.1326, 0.25], ["Ga", "4e", 0, 0.6298, 0.25], ["Al", "8f", 0.2485, 0.1199, 0.7409]], "relaxed_in": "r²SCAN", "starting_structure": "a calculated one from the Alexandria database"}, "ground_state": {"method": "r²SCAN", "program": "dft", "energy_above_hull_meV_per_atom": 73, "magnetic_order": "none"}, "notes_on_the_results": {"notes": ["The free electrons' plasma energy is 8.63 eV (9.1 at 33° from c, 8.4 along b and 8.3 at 54° from a). With the transitions between bands, the lowest plasmon lies at 14.36 eV, where the mean ε₁ rises through zero and ε₂, with the free electrons' part, is 0.48.", "The mean ε₂ of the transitions between bands is already over 1 at 0.3 eV, the lowest energy that is looked at, so no onset is given. A clear window, in which it stays under 1 just above the plasmon, is looked for only where the plasmon lies under 5 eV.", "At 633 nm, depending on the polarisation, the reflectance runs from 77 to 80%, a contrast of 3 points.", "The absorption of a small sphere of it in water has no strong, clear peak between 0.5 and 5 eV, but rises to 76 μm² per μm³ by 5 eV. The sphere's plasmon needs ε₁ near −3.5 and a small ε₂.", "The remaining notes are on the crystal's structure and ground state.", "Another structure of this formula, one from Alexandria in space group R-3m, lies 28 meV per atom below the crystal."]}, "run_times": {"this_property": ["r²SCAN single point with independent-particle optics (8 atoms, 448 k-points, 224-point k-mesh for the optics, 80 bands, k·p interpolation between the k-points): 86 s on 4 vCPUs (Intel Xeon)."]}}